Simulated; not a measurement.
{"formula": "Y2S3", "space_group": "Ia-3", "property": "band gap under pressure", "method": {"name": "r²SCAN+rVV10, from cells of slightly less and more volume with the shape and atoms relaxed, at 0 K", "program": "dft", "known_error": "In our tests of r²SCAN on nine mostly stiff crystals without moments, the gap's dE/d ln V was on average 1.0 eV from the measured one and its dE/dP 7 meV per GPa, though a soft crystal's error per GPa can be many times that."}, "notes": ["The remaining notes are on the crystal's structure and ground state.", "The gap in r²SCAN+rVV10 is typically 20 to 30% too narrow, by our tests."], "caution": "The crystal's structure or ground state is in some doubt; see the notes after the results.", "values": {"gap_slope_with_pressure_meV_per_GPa": -30.7, "gap_slope_with_log_volume_eV": 2.15, "least_direct_gap_slope_with_log_volume_eV": 2.15, "hydrostatic_bulk_modulus_GPa": 69.9}, "structure": {"cell": {"a": 12.659}, "sites": [["Y", "8a", 0, 0, 0], ["Y", "24d", 0.2975, 0, 0.25], ["S", "48e", 0.0895, 0.1435, 0.6332]], "relaxed_in": "r²SCAN+rVV10", "starting_structure": "a guess, made by putting other elements into another crystal's structure, and relaxing or resizing it with learned potentials"}, "ground_state": {"method": "r²SCAN+rVV10", "program": "dft", "energy_above_hull_meV_per_atom": 13, "band_gap_eV": 2.54, "magnetic_order": "none"}, "notes_on_the_results": {"notes": ["With 2% less and more volume (steps of 0.02 in ln V), and the shape and atoms relaxed, the pressure changes by +1.45 and −1.35 GPa, which is a bulk modulus of 69.9 GPa.", "The r²SCAN+rVV10 gap changes by −44 meV when squeezed and by +42 meV when stretched, so dE/d ln V is 2.15 eV and dE/dP is −30.7 meV per GPa.", "The gap stays direct, so the least direct gap has nearly the same slope.", "The remaining notes are on the crystal's structure and ground state.", "The crystal lies 13 meV per atom above another structure of this formula, one from the Materials Project in space group Pnma."]}, "run_times": {"this_property": ["r²SCAN+rVV10 relaxation in a fixed cell, 3 runs (40 atoms, 4×4×4 k-mesh): from 14 s (2 steps) to 19 s (3 steps) on 16 vCPUs (AMD EPYC), summing to 50 s.", "r²SCAN+rVV10 single point with band energies, 3 runs (40 atoms, bands at 18 k-points): from 15 s (3×3×3 k-mesh) to 16 s (2×2×2 k-mesh) on 16 vCPUs (AMD EPYC), summing to 46 s.", "Together these used 26 vCPU-minutes."]}}